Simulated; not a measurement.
{"formula": "ScPd8Bi2", "space_group": "C2/m", "property": "orbital make-up of the electronic states", "method": {"name": "r²SCAN, with Löwdin's projections of the states", "program": "our DFT code", "known_error": "In our tests on 61 crystals, our DFT code and VASP agreed within 0.05 eV on a centre and 1 point on a share nine times in ten, but another choice of orbitals often changes a share by 10 to 60% of itself, and typically moves a centre by 0.1 eV, or by 0.3 for an early metal's d and 0.7 for a metal's p."}, "notes": ["Our DFT code projects the states on free atoms' orbitals, made orthogonal by Löwdin's method, and our own script averages over energy, so counts and shares are approximate.", "A shell's centre is the mean energy of the middle 80% of its filled states, over all its element's atoms, and its marks are the means around their 10% and 90% points. Its count includes its share of the bonds, so a formally empty shell has one too.", "Energies are from the Fermi level, and states are counted down to −12 eV, or −17 for Sc 3d, Bi 6s and Bi 6p. A shell may have gaps between its marks, so its centre is a mean and needn't be a level. Weight in a distant band can pull a mark far out, and the centre too.", "Densities of states are of both spins, and are converged to about 5%, except beside narrow peaks and in dips. Those at the Fermi level are averaged over about 0.1 eV, so beside a steep edge they take in its tail.", "The rest of the states lies in shells that aren't named, such as most elements' outer s, or in no orbital, as between the atoms. Most metals' empty p shells aren't projected on, so their neighbours' counts and shares take in part of that weight.", "The d shell of Sc is wide enough to take in part of the neighbours' states, so its weight in the filled states and at the Fermi level can be too high.", "These states are calculated without spin–orbit coupling, which would split Bi 6p."], "structure": {"cell": {"a": 15.297, "b": 4.07, "c": 6.514, "beta": 109.54}, "sites": [["Sc", "2a", 0, 0, 0], ["Pd", "4i", 0.0818, 0, 0.4507], ["Pd", "4i", 0.1726, 0, 0.9272], ["Pd", "4i", 0.3657, 0, 0.8085], ["Pd", "4i", 0.4626, 0, 0.2606], ["Bi", "4i", 0.2971, 0, 0.3397]], "relaxed_in": "r²SCAN", "starting_structure": "a calculated one from the Alexandria database"}, "values": {"filled_shells": {"Sc 3d": {"electrons_per_atom": 1.6, "centre_eV": -2.6, "lower_mark_eV": -4.4, "upper_mark_eV": -0.5}, "Pd 4d": {"electrons_per_atom": 9.4, "centre_eV": -2.68, "lower_mark_eV": -4.4, "upper_mark_eV": -1.0}, "Bi 6s": {"electrons_per_atom": 1.7, "centre_eV": -11.11, "lower_mark_eV": -12.5, "upper_mark_eV": -3.2}, "Bi 6p": {"electrons_per_atom": 3.1, "centre_eV": -3.82, "lower_mark_eV": -5.7, "upper_mark_eV": -0.7}}, "states_at_the_fermi_level_per_eV_per_atom": 0.44, "mean_states_per_eV_per_atom_in_ranges_from_the_fermi_level": {"−1.5 to 0 eV": 1.05, "−0.3 to 0 eV": 0.5, "0 to 0.3 eV": 0.35, "0 to 1.5 eV": 0.34}, "shares_at_the_fermi_level_percent": {"Pd 4d": 47, "Bi 6p": 21, "Sc 3d": 9, "Bi 6s": 3, "the rest": 21}, "states_at_the_fermi_level_per_eV_per_atom_of_its_element": {"Sc 3d": 0.42, "Pd 4d": 0.29, "Bi 6s": 0.062, "Bi 6p": 0.52}}, "ground_state": {"method": "r²SCAN", "program": "our DFT code", "energy_above_hull_meV_per_atom": 40, "magnetic_order": "none"}, "notes_on_the_results": {"notes": ["Within 1.5 eV of the Fermi level the density of states, per eV and atom and averaged over about 0.1 eV, is highest (1.61) at −1.40 eV. Within 1.5 eV of the Fermi level it is lowest (0.28) at +0.35 eV."]}, "run_times": {"this_property": ["Our DFT code, r²SCAN single point with density of states (11 atoms, 486 k-points, 3,179-point k-mesh for the density of states): 4.2 min on 16 vCPUs (Intel Xeon)."]}}